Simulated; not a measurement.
{"formula": "Rb2UPuSe6", "space_group": "Fm-3m", "property": "Bader charges", "method": {"name": "r²SCAN+rVV10, with Bader's analysis of the density", "program": "our DFT code", "known_error": "In our tests on over 100 crystals, our DFT code's and VASP's mean charges of an element differed by 0.01 e in the median, and by about 0.3 e at most, in perchlorates, where our DFT code's match a calculation with all the electrons."}, "notes": ["A Bader charge is not an oxidation state: in a salt it's usually smaller, and in an alloy it also counts how the atoms share the space.", "Our own script averages the atoms' charges, and gives any maximum of the density on a bond between two like atoms of a non-metal or metalloid to those atoms.", "Electrons between the atoms, as in an electride, count as an atom's unless the density has a maximum there.", "The values leave out spin–orbit coupling.", "The remaining notes are on the crystal's structure and ground state.", "A partly filled 5f shell has several states in r²SCAN, and a calculation can end in one that is up to 0.1 eV per atom above the lowest, with another gap and another ranking of the magnetic orders.", "The ground state's moments on uranium and plutonium are the spins alone, without the orbital moments that spin–orbit coupling brings. The real moments on uranium and plutonium, and their order, may be quite different, or they may vanish.", "r²SCAN puts the filled 5f levels of uranium and plutonium too high and the empty ones too low, which can close a gap, and then makes its magnetic order unreliable.", "r²SCAN+rVV10 can give a metal moments that are too large, or that the real one lacks, and can choose the wrong order."], "caution": "The crystal's structure or ground state is in some doubt; see the notes after the results.", "structure": {"cell": {"a": 10.86}, "sites": [["Rb", "8c", 0.25, 0.25, 0.25], ["U", "4a", 0, 0, 0], ["Pu", "4b", 0.5, 0.5, 0.5], ["Se", "24e", 0.245, 0, 0]], "relaxed_in": "r²SCAN+rVV10", "starting_structure": "a calculated one from the Alexandria database"}, "values": {"mean_charges_e": {"Rb": 0.84, "U": 1.99, "Pu": 1.79, "Se": -0.91}, "mean_basin_volumes_Å3": {"Rb": 29.7, "U": 18.5, "Pu": 19.8, "Se": 37.1}}, "ground_state": {"method": "r²SCAN+rVV10", "program": "our DFT code", "energy_above_hull_meV_per_atom": 101, "magnetic_order": "ferromagnetic"}, "notes_on_the_results": {"notes": ["The remaining notes are on the crystal's structure and ground state.", "A distortion to a lower symmetry strains the crystal by up to 0.5% and shifts atoms by up to 0.01 Å, which is averaged out in the structure that is given."]}, "run_times": {"this_property": ["Our DFT code, r²SCAN+rVV10 single point with Bader charges (10 atoms, 7×7×7 k-mesh, spin-polarised): 71 s on 16 vCPUs (Intel Xeon)."]}}